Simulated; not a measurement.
{"material": "amorphous Zn₆₂In₂₀Ga₁₃Sn₅ oxide", "family": "amorphous oxide semiconductors", "design": {"base": "Zn", "second": "In", "second_percent": 20, "third": "Ga", "third_percent": 13, "fourth": "Sn", "fourth_percent": 5}, "nominal_atomic_percent": {"Ga": 5.87, "In": 9.03, "O": 54.85, "Sn": 2.26, "Zn": 27.99}, "method": "One cell of this glass, which learned potentials quenched from the melt and DFT then relaxed. One cell's values scatter about the glass's. Springs kept the hot anions from pairing. So fast a quench leaves more disorder than a real glass has, and the composition may really crystallise or unmix. VASP then calculated the cells in r²SCAN+rVV10 at one k-point, without spin. A cell counts as relaxed if no force is over 0.15 eV/Å. A learned potential proposes how the ions follow a strain or a field, and directions in which it slides are pinned. That can leave one cell's modulus a fifth too high. The moduli are Voigt's averages, an upper bound. Neighbours are counted within 1.32 times the cation's usual distance to its three nearest anions, and their means are over the cations. The mean bond length averages each kind of bond's median. The formation energy is from the elements' crystals and molecules, whose runs had their own cutoff and k-meshes, with no correction. The electrons' responses are plain r²SCAN's. ε∞ is from our DFT code, by perturbation theory on a 3×3×3 mesh, with the cells as VASP had relaxed them. The ions' part of κ is VASP's, with Born charges from a finite field at one k-point. The spectrum is VASP's, of independent electrons on a 3×3×3 mesh, with the empty bands raised by HSE06's shift. Tauc's line is fitted where α is 30,000 to 200,000 per cm, and no gap is given where it ends well below the cells' lowest transitions. The index is at 633 nm, from our DFT code's ε∞, with that spectrum's dispersion.", "check_against_measurements": {"summary": "Against measurements on dense films and bulk glasses of oxides and oxynitrides, this method's mean error, and its root-mean-square error in a change, were: density 1% low and 5% (45 cases); Young's modulus 18% low and 21% (29 cases); index 1% high and 3% (34 cases); dielectric constant κ 3% low and 37% (76 cases); Tauc gap 13% low and 23% (31 cases, and 1 with no value). Over amorphous materials of all sorts, they were 1% high and 2% for 50 bond lengths, and 1% high and 13% for 53 coordination numbers. No formation energy or thermal conductivity was compared. Those cases had ε∞ from VASP's finite field at one k-point, so the index and κ with our DFT code's ε∞ haven't been compared with measurements.", "properties": {"density": {"bar": "met", "least_change_taken_as_resolved": "12%"}, "Young's modulus": {"bar": "missed, with an error in a change of 21% (23% among films), against a bar of 11% and 64% for predicting no change", "least_change_taken_as_resolved": "26%"}, "refractive index": {"bar": "missed, with an error in a change of 4.1% among films, against a bar of 3.5% and 19% for predicting no change", "least_change_taken_as_resolved": "7%"}, "dielectric constant κ": {"bar": "missed, with an error in a change of 37% (45% among films), against a bar of 15% and 90% for predicting no change", "least_change_taken_as_resolved": "57%"}, "mean bond length": {"bar": "missed, with an error in a change of 2.7% among films, against a bar of 2% and 22% for predicting no change", "least_change_taken_as_resolved": "4%"}, "mean coordination number": {"bar": "missed, with an error in a change of 13% (15% among films), against a bar of 10% and 69% for predicting no change", "least_change_taken_as_resolved": "17%"}}}, "atoms_in_the_cell": {"Ga": 6, "In": 8, "O": 52, "Sn": 2, "Zn": 27}, "density_g_per_cm3": 5.966, "youngs_modulus_gpa": 113.558, "mean_coordination": 4.674, "mean_bond_length_angstrom": 2.031, "formation_energy_ev_per_atom": -1.688, "static_dielectric_constant": 13.313, "refractive_index": 2.125, "bulk_modulus_gpa": 115.215, "shear_modulus_gpa": 42.508, "electronic_dielectric_constant": 4.255, "hse06_gap_between_levels_at_gamma_ev": 2.466, "failures": [], "structure_from_the_learned_potential": {"cubic_cell_side_angstrom": 10.526, "positions_angstrom": {"Ga": [[3.249, 3.288, 3.209], [3.668, 0.639, 4.91], [6.157, 5.741, 9.93], [8.29, 7.976, 9.745], [3.6, 9.074, 7.48], [4.522, 10.271, 0.139]], "In": [[6.272, 2.445, 4.564], [1.669, 6.556, 7.322], [6.699, 7.297, 7.247], [6.851, 3.237, 8.175], [0.205, 6.145, 4.156], [9.664, 8.966, 6.712], [0.515, 3.226, 8.751], [4.707, 7.999, 4.793]], "O": [[5.691, 6.327, 5.676], [3.03, 0.201, 6.639], [6.386, 1.113, 8.395], [4.365, 6.802, 3.049], [7.067, 3.891, 2.826], [8.729, 0.456, 7.127], [2.641, 2.117, 4.551], [4.723, 3.906, 4.293], [6.52, 7.646, 9.425], [2.038, 2.56, 1.858], [2.508, 2.959, 9.112], [1.966, 4.702, 3.593], [9.325, 7.159, 0.546], [4.407, 5.766, 9.367], [0.413, 5.395, 8.737], [3.665, 10.273, 9.035], [5.34, 8.933, 6.83], [7.766, 0.858, 4.296], [2.628, 4.843, 6.646], [2.502, 7.945, 8.652], [1.312, 7.651, 3.2], [7.792, 8.612, 5.845], [1.141, 9.754, 0.892], [3.314, 9.639, 3.91], [8.662, 6.308, 3.615], [6.561, 3.852, 10.267], [9.781, 4.427, 1.3], [0.283, 10.082, 5.196], [7.553, 1.488, 1.06], [10.2, 4.16, 4.612], [10.384, 1.769, 10.16], [6.201, 8.799, 3.407], [4.612, 1.577, 0.266], [8.98, 3.421, 8.244], [3.796, 8.668, 0.856], [8.76, 9.723, 10.119], [2.943, 7.9, 6.066], [2.016, 6.117, 0.727], [7.597, 3.392, 5.87], [0.548, 2.422, 6.755], [4.908, 3.302, 7.367], [5.321, 0.967, 5.7], [0.245, 7.22, 5.947], [6.195, 9.755, 0.837], [6.474, 6.235, 1.236], [0.542, 9.936, 8.105], [10.093, 1.718, 2.566], [7.087, 5.399, 8.228], [4.309, 3.93, 1.7], [8.915, 7.466, 8.074], [8.786, 9.446, 2.731], [5.47, 1.407, 2.85]], "Sn": [[5.948, 2.76, 1.317], [6.989, 0.016, 2.609]], "Zn": [[9.047, 5.442, 8.182], [0.911, 1.116, 1.27], [9.626, 0.488, 8.901], [2.442, 8.993, 2.218], [1.558, 3.571, 5.516], [7.146, 0.338, 9.952], [9.885, 8.971, 1.237], [8.258, 4.51, 4.418], [3.289, 7.052, 10.217], [9.127, 2.603, 0.989], [0.258, 5.8, 0.203], [1.64, 8.73, 4.855], [2.647, 6.179, 2.486], [8.299, 5.691, 1.722], [5.515, 7.906, 1.689], [1.163, 0.626, 6.653], [4.475, 1.348, 7.726], [4.554, 4.8, 5.99], [7.955, 8.063, 4.003], [3.625, 4.327, 8.422], [6.864, 10.443, 6.47], [1.751, 9.57, 9.554], [9.656, 0.434, 3.919], [0.402, 3.505, 2.797], [9.115, 2.32, 6.49], [5.496, 5.22, 2.891], [3.132, 2.923, 0.34]]}}, "structure_relaxed_by_dft": {"cubic_cell_side_angstrom": 10.51, "positions_angstrom": {"Ga": [[3.241, 3.29, 3.197], [3.666, 0.641, 4.896], [6.148, 5.73, 9.912], [8.27, 7.966, 9.737], [3.589, 9.058, 7.474], [4.515, 10.259, 0.143]], "In": [[6.264, 2.44, 4.562], [1.665, 6.549, 7.309], [6.686, 7.285, 7.235], [6.845, 3.227, 8.155], [0.204, 6.134, 4.149], [9.645, 8.951, 6.702], [0.521, 3.22, 8.734], [4.7, 7.992, 4.785]], "O": [[5.693, 6.315, 5.654], [3.021, 0.193, 6.623], [6.364, 1.108, 8.386], [4.361, 6.8, 3.044], [7.059, 3.883, 2.822], [8.709, 0.451, 7.119], [2.623, 2.114, 4.537], [4.718, 3.9, 4.28], [6.49, 7.644, 9.409], [2.037, 2.569, 1.842], [2.514, 2.923, 9.079], [1.966, 4.71, 3.593], [9.309, 7.138, 0.55], [4.397, 5.755, 9.341], [0.431, 5.383, 8.717], [3.659, 10.269, 9.019], [5.33, 8.913, 6.818], [7.762, 0.876, 4.288], [2.626, 4.838, 6.635], [2.496, 7.928, 8.645], [1.288, 7.643, 3.183], [7.775, 8.597, 5.842], [1.142, 9.735, 0.895], [3.31, 9.619, 3.894], [8.647, 6.291, 3.613], [6.559, 3.84, 10.248], [9.772, 4.415, 1.304], [0.278, 10.062, 5.19], [7.543, 1.479, 1.067], [10.185, 4.152, 4.619], [10.378, 1.768, 10.139], [6.187, 8.792, 3.407], [4.599, 1.585, 0.272], [8.971, 3.419, 8.242], [3.79, 8.651, 0.853], [8.753, 9.713, 10.108], [2.937, 7.876, 6.048], [2.018, 6.085, 0.721], [7.58, 3.389, 5.876], [0.544, 2.416, 6.747], [4.901, 3.294, 7.353], [5.315, 0.969, 5.695], [0.235, 7.208, 5.938], [6.192, 9.735, 0.838], [6.466, 6.225, 1.236], [0.541, 9.905, 8.087], [10.085, 1.714, 2.56], [7.072, 5.389, 8.207], [4.311, 3.943, 1.686], [8.903, 7.449, 8.065], [8.775, 9.431, 2.735], [5.454, 1.402, 2.849]], "Sn": [[5.941, 2.756, 1.316], [6.985, 0.016, 2.609]], "Zn": [[9.039, 5.433, 8.167], [0.917, 1.115, 1.259], [9.616, 0.491, 8.884], [2.439, 8.981, 2.217], [1.555, 3.567, 5.51], [7.142, 0.339, 9.933], [9.874, 8.95, 1.244], [8.243, 4.506, 4.425], [3.295, 7.042, 10.21], [9.116, 2.591, 0.982], [0.255, 5.791, 0.198], [1.633, 8.717, 4.843], [2.647, 6.181, 2.48], [8.284, 5.666, 1.722], [5.518, 7.9, 1.682], [1.163, 0.625, 6.643], [4.428, 1.354, 7.75], [4.551, 4.793, 5.977], [7.941, 8.044, 3.999], [3.611, 4.32, 8.397], [6.834, 10.424, 6.488], [1.74, 9.55, 9.544], [9.649, 0.435, 3.914], [0.407, 3.497, 2.797], [9.103, 2.311, 6.47], [5.499, 5.225, 2.899], [3.134, 2.967, 0.327]]}}, "run_times": ["r²SCAN response to a field in our DFT code, 4 runs (95 to 104 atoms): 27 to 31 s each on one H100."]}